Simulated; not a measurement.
{"formula": "LiInI2", "space_group": "Pnma", "property": "relaxed structure and formation energy", "method": {"name": "r²SCAN+rVV10", "program": "our DFT code"}, "notes": ["A learned potential took the relaxation's first steps, and DFT finished it. No distortion of lower symmetry was looked for, except any that an order of spins or orbitals brings, so the crystal may be unstable against one.", "The values with spin–orbit coupling rest on a further run, with no atom moved. All the others leave it out. In our tests on six compounds, our DFT code and VASP differed by 0.01 eV per atom on average in the coupling's effect on the formation energy.", "The hull is built from a list of measured and predicted phases of these elements, in the same method. Most of those were relaxed by a learned potential and then loosely by DFT, which in a few left the potential's cell as it was.", "A label such as I1 counts that element's sites, in the structure's order.", "The formation energy is relative to bcc Li, fcc In and solid I₂.", "Our list of phases has no other structure of this formula, so none was compared.", "The gap of a halide in r²SCAN+rVV10 is typically 25 to 35% too narrow, by our tests.", "With spin–orbit coupling a gap in r²SCAN+rVV10 is usually too narrow, so it needn't be nearer the real one than the gap without."], "structure": {"cell": {"a": 9.317, "b": 4.745, "c": 12.808}, "sites": [["Li", "4c", 0.0548, 0.25, 0.0859], ["In", "4c", 0.2627, 0.25, 0.8075], ["I", "4c", 0.3091, 0.25, 0.5378], ["I", "4c", 0.4825, 0.25, 0.2102]], "relaxed_in": "r²SCAN+rVV10", "before_relaxation": {"source": "a calculated one from the Alexandria database", "space_group": "Pnma", "cell": {"a": 9.802, "b": 4.735, "c": 13.364}, "sites": [["Li", "4c", 0.0523, 0.25, 0.0817], ["In", "4c", 0.2619, 0.25, 0.7944], ["I", "4c", 0.3127, 0.25, 0.5323], ["I", "4c", 0.4858, 0.25, 0.2205]]}}, "values": {"formation_energy_eV_per_atom": -0.898, "energy_above_hull_meV_per_atom": 46, "cohesive_energy_eV_per_atom": 2.69, "band_gap_eV": 2.29, "gap_is_direct": true, "least_direct_gap_eV": 2.29, "density_g_per_cm3": 4.41, "volume_Å3_per_atom": 35.39, "magnetic_order": "none", "formation_energy_with_spin_orbit_eV_per_atom": -0.882, "band_gap_with_spin_orbit_eV": 2.13, "least_direct_gap_with_spin_orbit_eV": 2.13, "dimensions_of_bonding": 3, "is_polar": false, "nearest_neighbours_Å": {"Li–I": 2.7, "In–I": 3.36}, "neighbours": {"Li": "4 I (1 at 2.70, 2 at 2.76 and 1 at 2.78 Å) [LiI₄ tetrahedron, angles 105 to 119°]", "In": "7 I at 3.36 to 3.84 Å", "I1": "3 Li (2 at 2.76 and 1 at 2.78 Å) and 3 In (1 at 3.48 and 2 at 3.84 Å)", "I2": "1 Li at 2.70 Å and 4 In (2 at 3.36 and 2 at 3.52 Å)"}, "shortest_distances_of_other_pairs_Å": {"Li–Li": 3.39}, "lowest_mixture_of_other_formulas": [{"formula": "InI", "space_group": "Cmcm", "share_of_atoms": 0.5, "formation_energy_eV_per_atom": -0.522, "structure_is_from": "the Materials Project"}, {"formula": "LiI", "space_group": "Fm-3m", "share_of_atoms": 0.5, "formation_energy_eV_per_atom": -1.365, "structure_is_from": "the Materials Project"}], "energy_above_that_mixture_meV_per_atom": 46}, "notes_on_the_results": {"notes": ["Through its 4 I, Li shares edges with 2 Li and 5 In, and corners with 2 Li (Li–I–Li 119°) and 3 In. Through its 7 I, In shares faces with 2 In, edges with 5 Li and 2 In, and corners with 3 Li and 8 In.", "The relaxed crystal is itself among the listed phases, one from Alexandria.", "No moments survive from a start with parallel spins.", "The band gap is direct, at Γ."], "on_the_method": {"known_error": "On compounds with a large volume per atom in our tests, it missed measured formation enthalpies by 0.06 eV per atom and volumes by 1.7% on average. Its competing phases and elements may have used any of our builds. Put on one zero, their energies agreed within 0.13 meV per atom in nine of ten, but about one magnetic run in fifty ended in another state."}}, "run_times": {"relaxation_and_ground_state": ["The learned potential PET-MAD, first guess at the structure, which DFT may not use (16 atoms): 28 s on 4 vCPUs (Intel Xeon).", "Our DFT code, r²SCAN+rVV10 single point, 2 runs (16 atoms): 19 s (12 k-points) and 22 s (16 k-points, spin-polarised) on 4 vCPUs (Intel Xeon).", "Our DFT code, r²SCAN+rVV10 relaxation, 2 runs (16 atoms): 12 s (72 k-points, 2 steps) and 20 s (16 k-points, 7 steps) on 16 vCPUs (Intel Xeon).", "Our DFT code, r²SCAN+rVV10 single point with band energies (16 atoms, 16 k-points, bands at 54 k-points): 14 s on 16 vCPUs (Intel Xeon).", "Our DFT code, r²SCAN+rVV10 single point with band energies, 2 runs (16 atoms, 16 k-points): 17 s (bands at 9 k-points) and 27 s (bands at 6 k-points) on 4 vCPUs (Intel Xeon).", "Our DFT code, r²SCAN+rVV10+SOC single point with band energies, 2 runs (16 atoms, 12 k-points): 20 s (bands at 9 k-points) and 20 s (with a search for the band edges over many further k-points) on 16 vCPUs (Intel Xeon).", "Together these used 30 vCPU-minutes."]}}